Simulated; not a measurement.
{"material": "amorphous Ta₆₃La₂₁Hf₁₆ oxide", "family": "amorphous high-κ oxides", "design": {"base": "Ta", "second": "La", "second_percent": 21, "third": "Hf", "third_percent": 16, "fourth": null, "fourth_percent": 0, "nitrogen": 0}, "nominal_atomic_percent": {"Hf": 4.98, "La": 6.54, "O": 68.85, "Ta": 19.63}, "method": "One cell of this glass, which learned potentials quenched from the melt and DFT then relaxed. One cell's values scatter about the glass's. Springs kept the hot anions from pairing. So fast a quench leaves more disorder than a real glass has, and the composition may really crystallise or unmix. VASP then calculated the cells in r²SCAN+rVV10 at one k-point, without spin. A cell counts as relaxed if no force is over 0.15 eV/Å. A learned potential proposes how the ions follow a strain or a field, and directions in which it slides are pinned. That can leave one cell's modulus a fifth too high. The moduli are Voigt's averages, an upper bound. Neighbours are counted within 1.32 times the cation's usual distance to its three nearest anions, and their means are over the cations. The mean bond length averages each kind of bond's median. The formation energy is from the elements' crystals and molecules, whose runs had their own cutoff and k-meshes, with no correction. The electrons' responses are plain r²SCAN's. The spectrum is of independent electrons on a finer mesh, with the empty bands raised by HSE06's shift. Tauc's line is fitted where α is 30,000 to 200,000 per cm, and no gap is given where it ends well below the cells' lowest transitions. The index is at 633 nm, from ε∞ in a finite field, with that spectrum's dispersion.", "check_against_measurements": {"summary": "Against measurements on dense films and bulk glasses of oxides and oxynitrides, this method's mean error, and its root-mean-square error in a change, were: density 1% low and 5% (45 cases); Young's modulus 18% low and 21% (29 cases); index 1% high and 3% (34 cases); dielectric constant κ 3% low and 37% (76 cases); Tauc gap 13% low and 23% (31 cases, and 1 with no value). Over amorphous materials of all sorts, they were 1% high and 2% for 50 bond lengths, and 1% high and 13% for 53 coordination numbers. No formation energy or thermal conductivity was compared.", "properties": {"density": {"bar": "met", "least_change_taken_as_resolved": "12%"}, "Young's modulus": {"bar": "missed, with an error in a change of 21% (23% among films), against a bar of 11% and 64% for predicting no change", "least_change_taken_as_resolved": "26%"}, "refractive index": {"bar": "missed, with an error in a change of 4.1% among films, against a bar of 3.5% and 19% for predicting no change", "least_change_taken_as_resolved": "7%"}, "dielectric constant κ": {"bar": "missed, with an error in a change of 37% (45% among films), against a bar of 15% and 90% for predicting no change", "least_change_taken_as_resolved": "57%"}, "Tauc gap": {"bar": "missed, with an error in a change of 23%, against a bar of 9% and 39% for predicting no change", "least_change_taken_as_resolved": "26%"}, "mean bond length": {"bar": "missed, with an error in a change of 2.7% among films, against a bar of 2% and 22% for predicting no change", "least_change_taken_as_resolved": "4%"}, "mean coordination number": {"bar": "missed, with an error in a change of 13% (15% among films), against a bar of 10% and 69% for predicting no change", "least_change_taken_as_resolved": "17%"}}}, "atoms_in_the_cell": {"Hf": 5, "La": 7, "O": 68, "Ta": 19}, "density_g_per_cm3": 7.947, "youngs_modulus_gpa": 93.849, "mean_coordination": 6.355, "mean_bond_length_angstrom": 2.144, "formation_energy_ev_per_atom": -3.325, "static_dielectric_constant": 22.938, "refractive_index": 2.113, "tauc_gap_ev": 4.978, "bulk_modulus_gpa": 67.589, "shear_modulus_gpa": 36.99, "electronic_dielectric_constant": 4.306, "hse06_gap_between_levels_at_gamma_ev": 4.951, "failures": [], "structure_from_the_learned_potential": {"cubic_cell_side_angstrom": 11.063, "positions_angstrom": {"Hf": [[8.393, 4.855, 5.215], [9.497, 0.248, 9.281], [5.796, 7.381, 4.444], [9.47, 8.217, 10.207], [2.933, 1.472, 9.218]], "La": [[10.744, 3.398, 3.175], [5.524, 10.642, 6.68], [9.654, 9.309, 6.292], [4.906, 4.597, 7.986], [7.068, 3.443, 1.414], [4.785, 0.018, 2.617], [9.635, 7.096, 2.774]], "O": [[3.747, 4.247, 1.508], [2.751, 4.478, 6.394], [3.537, 9.225, 6.37], [7.242, 5.267, 8.325], [8.637, 1.716, 1.945], [7.828, 0.162, 5.904], [2.454, 6.293, 1.114], [2.708, 1.396, 0.214], [10.249, 3.522, 9.267], [1.859, 5.0, 3.743], [7.276, 7.423, 3.106], [8.446, 1.889, 9.997], [0.61, 1.214, 2.796], [6.436, 0.766, 0.391], [3.225, 8.649, 0.016], [0.05, 8.088, 0.554], [10.629, 8.693, 4.188], [8.785, 6.77, 6.202], [10.517, 5.322, 4.758], [8.353, 7.594, 0.759], [8.051, 7.938, 8.691], [4.546, 2.795, 6.472], [10.616, 5.333, 1.589], [1.539, 2.558, 8.145], [1.318, 4.834, 10.219], [5.739, 8.2, 10.843], [8.635, 4.379, 10.85], [10.419, 0.142, 5.012], [4.905, 6.962, 2.393], [6.924, 3.14, 5.276], [4.715, 4.475, 3.804], [10.114, 9.497, 8.746], [5.595, 2.189, 2.703], [3.85, 6.72, 4.648], [10.15, 6.346, 9.884], [2.019, 10.148, 4.196], [1.483, 10.197, 1.59], [2.501, 7.99, 8.67], [2.91, 0.731, 7.027], [7.429, 10.955, 8.676], [0.372, 2.942, 0.839], [3.59, 3.44, 9.656], [6.509, 5.832, 5.678], [0.773, 2.99, 5.679], [4.062, 6.009, 9.912], [9.288, 2.78, 4.891], [6.63, 8.466, 6.053], [4.627, 9.09, 4.078], [4.854, 1.152, 8.843], [6.405, 3.29, 9.932], [5.243, 0.771, 4.746], [9.023, 3.87, 7.112], [7.176, 2.37, 7.794], [1.575, 7.256, 5.648], [6.386, 5.541, 0.67], [10.883, 0.605, 10.66], [1.927, 10.813, 9.28], [9.758, 10.247, 2.298], [8.375, 4.836, 3.257], [9.846, 1.421, 7.502], [0.799, 9.578, 6.805], [4.458, 9.683, 8.673], [6.881, 10.222, 2.461], [5.322, 7.096, 8.02], [2.187, 7.807, 2.949], [8.699, 10.156, 10.875], [3.129, 2.243, 4.352], [0.351, 5.097, 7.292]], "Ta": [[7.214, 7.04, 7.319], [8.335, 1.883, 6.242], [5.194, 2.748, 4.488], [3.431, 5.694, 2.844], [8.174, 3.723, 9.056], [8.232, 11.019, 1.491], [1.243, 5.453, 5.591], [2.655, 2.43, 6.112], [4.328, 8.037, 9.479], [0.986, 1.154, 0.896], [0.164, 10.447, 3.607], [1.802, 8.353, 1.136], [2.277, 9.666, 7.833], [6.496, 7.225, 1.203], [2.855, 8.527, 4.731], [3.048, 4.816, 10.891], [6.553, 1.26, 9.647], [10.979, 3.298, 7.476], [10.575, 4.826, 10.859]]}}, "structure_relaxed_by_dft": {"cubic_cell_side_angstrom": 11.012, "positions_angstrom": {"Hf": [[8.408, 4.88, 5.215], [9.386, 0.263, 9.239], [5.807, 7.311, 4.471], [9.515, 8.18, 10.163], [2.81, 1.546, 9.111]], "La": [[10.632, 3.416, 3.11], [5.464, 10.533, 6.627], [9.622, 9.247, 6.299], [4.855, 4.681, 7.835], [6.985, 3.431, 1.469], [4.698, 10.869, 2.518], [9.727, 7.092, 2.757]], "O": [[3.749, 4.236, 1.448], [2.742, 4.503, 6.436], [3.511, 9.096, 6.425], [7.133, 5.321, 8.47], [8.458, 1.573, 2.036], [7.748, 0.145, 5.855], [2.555, 6.339, 1.044], [2.654, 1.521, 0.168], [10.143, 3.527, 9.086], [1.905, 5.022, 3.667], [7.364, 7.214, 3.213], [8.336, 1.869, 9.98], [0.532, 1.224, 2.761], [6.363, 0.611, 0.434], [3.434, 8.784, 0.174], [0.159, 8.103, 0.483], [10.68, 8.651, 4.22], [8.757, 6.747, 6.191], [10.459, 5.411, 4.604], [8.42, 7.619, 0.806], [8.075, 7.96, 8.659], [4.557, 2.822, 6.345], [10.618, 5.337, 1.522], [1.376, 2.489, 7.877], [1.344, 4.862, 10.142], [5.86, 8.178, 10.768], [8.6, 4.322, 10.857], [10.411, 0.152, 5.031], [4.926, 7.054, 2.415], [6.944, 2.979, 5.057], [4.822, 4.488, 3.68], [10.109, 9.493, 8.709], [5.387, 2.084, 2.55], [3.86, 6.663, 4.641], [10.096, 6.303, 9.811], [2.072, 10.138, 4.188], [1.538, 10.201, 1.586], [2.469, 7.973, 8.859], [2.952, 0.736, 6.988], [7.329, 10.895, 8.65], [0.28, 2.938, 0.778], [3.508, 3.496, 9.429], [6.48, 5.732, 5.753], [0.882, 3.119, 5.465], [4.145, 6.021, 9.865], [9.512, 2.901, 5.29], [6.645, 8.414, 6.033], [4.634, 9.037, 4.162], [4.733, 1.151, 8.876], [6.302, 3.233, 9.99], [5.219, 0.716, 4.648], [8.735, 3.936, 7.161], [7.002, 2.344, 7.779], [1.594, 7.199, 5.646], [6.443, 5.591, 0.785], [10.796, 0.595, 10.608], [1.881, 10.804, 9.268], [9.694, 10.107, 2.338], [8.396, 4.559, 3.255], [9.665, 1.4, 7.483], [0.839, 9.478, 6.791], [4.403, 9.67, 8.661], [6.77, 9.8, 2.305], [5.304, 7.171, 7.969], [2.217, 7.796, 2.934], [8.663, 10.096, 10.829], [3.111, 2.259, 4.295], [0.165, 5.027, 7.095]], "Ta": [[7.202, 7.008, 7.361], [8.096, 1.893, 6.244], [5.097, 2.66, 4.341], [3.482, 5.702, 2.797], [8.068, 3.717, 9.092], [8.134, 10.823, 1.508], [1.24, 5.395, 5.528], [2.655, 2.454, 6.102], [4.386, 8.038, 9.524], [0.964, 1.144, 0.871], [0.199, 10.416, 3.612], [1.904, 8.342, 1.115], [2.276, 9.589, 7.895], [6.569, 7.29, 1.289], [2.834, 8.481, 4.759], [3.084, 4.808, 10.782], [6.428, 1.221, 9.668], [10.704, 3.201, 7.145], [10.547, 4.743, 10.745]]}}, "run_times": ["melt and quench on the learned potential PET-MAD-S 1.6 (with VASP's single points, to correct its pressure), 6 runs (99 to 100 atoms): 5,698 to 8,723 s each on 4 vCPUs (AMD EPYC).", "r²SCAN+rVV10 relaxation in VASP, 6 runs (99 to 100 atoms): 891 to 5,608 s each on 16 vCPUs (AMD EPYC, Intel Xeon).", "r²SCAN response to a field in VASP, 4 runs (99 to 100 atoms): 1,608 to 4,561 s each on 16 vCPUs (AMD EPYC).", "r²SCAN+rVV10 force constants in VASP, 4 runs (99 to 100 atoms): 420 to 1,347 s each on 16 vCPUs (AMD EPYC, Intel Xeon).", "r²SCAN+rVV10 elastic constants in VASP, 6 runs (99 to 100 atoms): 827 to 1,986 s each on 16 vCPUs (AMD EPYC).", "HSE06 levels in VASP, 4 runs (99 to 100 atoms): 250 to 688 s each on 16 vCPUs (AMD EPYC).", "r²SCAN optical spectrum in VASP, 4 runs (99 to 100 atoms): 617 to 1,456 s each on 16 vCPUs (AMD EPYC, Intel Xeon)."]}